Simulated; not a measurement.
{"series": "Hf(N(CH3)2)2* + H* → Hf(N(CH3)2)* + HN(CH3)2*, on the clean faces of conductors", "what_changes": "the face", "about": "These values are gathered from the members' own records, and the series may have further members that aren't given here. A pair of members is compared in the methods that have both. The methods disagree on it if two put it in opposite orders, each by more than any stated margin, and it's otherwise too close to tell if one is within that margin. Signs are counted likewise. A percentage is null where the mean size is within the margin. Agreement between methods doesn't show that they're right.", "quantities": [{"quantity": "the reaction's energy, in eV", "methods_and_checks": ["Plane-wave PAW DFT. rev-vdW-DF2 made the structures and vibrations, from starts that learned potentials proposed, and r²SCAN+rVV10, optB88-vdW and RPBE are single points on those structures. optB88-vdW is close kin to rev-vdW-DF2, so their agreement shows little, and RPBE has no dispersion, so it binds large fragments too weakly. A star marks what is adsorbed. Each fragment is alone in its cell on a clean face, where a film that grows is crowded and rough. Energies are electronic, with no zero-point energy unless they say so. Against 9 binding energies of H, O and small molecules on Ru, Rh and Ir, derived from measurements, the mean absolute error was 0.33 eV (29% of the mean size) in rev-vdW-DF2, 0.49 (43%) in r²SCAN+rVV10, 0.33 (29%) in optB88-vdW and 0.29 (25%) in RPBE. In rev-vdW-DF2, all of them were too strong. RPBE's error is mostly that of NH₃ and two alkanes, which it binds too weakly or not at all. In rev-vdW-DF2, 7 differences between them of over 0.2 eV (0.61 on average) were 25% off, and 100% had the right sign. So rev-vdW-DF2 missed our pass mark (0.2 eV and 25%, with differences under 50% off and 85% right in sign). Trends between faces are barely tested. No measured case had a halogen, a precursor or a large ligand, or was on Mo or a compound. In all 26 whole reactions that were checked against tabulated enthalpies (of metal halides, carbonyls and RuO₄), all four methods put the way from the gaseous precursor to the film too far uphill, by a mean 1.6 to 1.9 eV a molecule (47% to 57% of the mean size). Their spread doesn't show this error, and how it's shared among the steps is unknown."], "members": [{"member": "HfN(100)", "rev-vdW-DF2": 1.73, "r²SCAN+rVV10": 1.95, "optB88-vdW": 1.85, "RPBE": 1.65}, {"member": "HfSi(210)", "rev-vdW-DF2": 0.65, "r²SCAN+rVV10": 0.73, "optB88-vdW": 0.67, "RPBE": 0.47}], "agreement": {"margin": 0.05, "all methods but RPBE": {"on_each_member's_sign": {"agree": 2, "disagree": 0}, "on_each_pair's_order": {"agree": 1, "disagree": 0}}, "all methods": {"on_each_member's_sign": {"agree": 2, "disagree": 0}, "on_each_pair's_order": {"agree": 1, "disagree": 0}}, "r²SCAN+rVV10 against rev-vdW-DF2": {"on_each_member's_sign": {"agree": 2, "disagree": 0}, "on_each_pair's_order": {"agree": 1, "disagree": 0}, "mean_difference": 0.15, "mean_absolute_difference_as_percent_of_the_mean_size": 12.6, "mean_absolute_difference_in_changes_between_members_as_percent_of_their_mean_size": 13.0}, "optB88-vdW against rev-vdW-DF2": {"on_each_member's_sign": {"agree": 2, "disagree": 0}, "on_each_pair's_order": {"agree": 1, "disagree": 0}, "mean_difference": 0.07, "mean_absolute_difference_as_percent_of_the_mean_size": 5.9, "mean_absolute_difference_in_changes_between_members_as_percent_of_their_mean_size": 9.3}, "RPBE against rev-vdW-DF2": {"on_each_member's_sign": {"agree": 2, "disagree": 0}, "on_each_pair's_order": {"agree": 1, "disagree": 0}, "mean_difference": -0.13, "mean_absolute_difference_as_percent_of_the_mean_size": 10.9, "mean_absolute_difference_in_changes_between_members_as_percent_of_their_mean_size": 9.3}}}, {"quantity": "the barrier, as the rise from the reactants to the highest of them, the top and the products, in eV", "methods_and_checks": ["Plane-wave PAW DFT. rev-vdW-DF2 made the structures and vibrations, from starts that learned potentials proposed, and r²SCAN+rVV10, optB88-vdW and RPBE are single points on those structures. optB88-vdW is close kin to rev-vdW-DF2, so their agreement shows little, and RPBE has no dispersion, so it binds large fragments too weakly. A star marks what is adsorbed. Each fragment is alone in its cell on a clean face, where a film that grows is crowded and rough. Energies are electronic, with no zero-point energy unless they say so. Against 15 barriers of small molecules on Ru, Rh, Ir and NiAl, derived from measurements (three are those of functionals that match molecular beams, one of them RPBE), the mean absolute error was 0.41 eV (46% of the mean size) in rev-vdW-DF2, 0.50 (55%) in r²SCAN+rVV10, 0.35 (39%) in optB88-vdW and 0.16 (18%) in RPBE. On average rev-vdW-DF2 put the 7 from the gas 0.56 eV (77%) too low, the 5 splittings on the surface 0.29 eV (31%) too low and the 3 recombinations 0.28 eV (22%) too high. In rev-vdW-DF2, 29 differences between them of over 0.2 eV (0.87 on average) were 58% off, and 86% had the right sign. So rev-vdW-DF2 missed our pass mark (0.2 eV and 25%, with differences under 50% off and 85% right in sign). RPBE met it. Trends between faces are barely tested. No measured case had a halogen, a precursor or a large ligand, or was on Mo or a silicide. In all 26 whole reactions that were checked against tabulated enthalpies (of metal halides, carbonyls and RuO₄), all four methods put the way from the gaseous precursor to the film too far uphill, by a mean 1.6 to 1.9 eV a molecule (47% to 57% of the mean size). Their spread doesn't show this error, and how it's shared among the steps is unknown."], "members": [{"member": "HfN(100)", "rev-vdW-DF2": 2.44, "r²SCAN+rVV10": 2.8, "optB88-vdW": 2.64, "RPBE": 2.49}, {"member": "HfSi(210)", "note": "In DFT a rough band between a minimum of the reactants and one of the products showed no saddle above both, so the top is the highest minimum on it. The minimum just before the top, with the reactants side by side, lies 0.21 eV below them apart, so the barrier from there is that much higher.", "rev-vdW-DF2": 1.21, "r²SCAN+rVV10": 1.34, "optB88-vdW": 1.22, "RPBE": 1.08}], "agreement": {"margin": 0.05, "all methods but RPBE": {"on_each_member's_sign": {"agree": 2, "disagree": 0}, "on_each_pair's_order": {"agree": 1, "disagree": 0}}, "all methods": {"on_each_member's_sign": {"agree": 2, "disagree": 0}, "on_each_pair's_order": {"agree": 1, "disagree": 0}}, "r²SCAN+rVV10 against rev-vdW-DF2": {"on_each_member's_sign": {"agree": 2, "disagree": 0}, "on_each_pair's_order": {"agree": 1, "disagree": 0}, "mean_difference": 0.245, "mean_absolute_difference_as_percent_of_the_mean_size": 13.4, "mean_absolute_difference_in_changes_between_members_as_percent_of_their_mean_size": 18.7}, "optB88-vdW against rev-vdW-DF2": {"on_each_member's_sign": {"agree": 2, "disagree": 0}, "on_each_pair's_order": {"agree": 1, "disagree": 0}, "mean_difference": 0.105, "mean_absolute_difference_as_percent_of_the_mean_size": 5.8, "mean_absolute_difference_in_changes_between_members_as_percent_of_their_mean_size": 15.4}, "RPBE against rev-vdW-DF2": {"on_each_member's_sign": {"agree": 2, "disagree": 0}, "on_each_pair's_order": {"agree": 1, "disagree": 0}, "mean_difference": -0.04, "mean_absolute_difference_as_percent_of_the_mean_size": 4.9, "mean_absolute_difference_in_changes_between_members_as_percent_of_their_mean_size": 14.6}}}]}